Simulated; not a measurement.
{"formula": "Dy2O3", "space_group": "Ia-3", "property": "relaxed structure and ground state", "method": {"name": "AM05", "program": "VASP 6.6.1", "in_general": "The crystal is relaxed with density functional theory in VASP, a plane-wave PAW code, using AM05, a GGA functional, with spin. DFT starts from a learned potential's guess (PET-MAD or PET-OMat) where that lies near the starting structure, and from the starting structure too where the guess goes far. A few collinear magnetic orders are tried wherever a moment survives, and the relaxation keeps the starting symmetry unless such an order lowers it. All this is at 0 K, for perfectly ordered crystals, without zero-point energy, spin–orbit coupling, a Hubbard U or long-range dispersion forces. VASP gives the energies, forces and stresses, and our own optimiser moves the atoms and the cell, with the stress corrected for the finite cutoff.", "caveats": ["Holding 4f in the core can leave false steps in formation energy against La and Lu, which keep it in the valence. We haven't measured them in AM05. A frozen 4f shell overstates the lanthanides' contraction. In our r²SCAN tests against measured cells, insulators' volumes were typically 2% too large with Pr or Nd and 1 to 2% too small with Dy to Tm, against 0.5% too large with Y, La or Lu.", "Our PAW files hold the 4f electrons of Dy in the core, as those of a trivalent ion, so its 4f moments and levels are left out unless a method treats that shell by name."]}, "notes": ["Dy is calculated as trivalent, with its 4f electrons held in the core, so their moment and levels are left out.", "Holding 4f in the core can leave false steps in formation energy against La and Lu, which keep it in the valence. We haven't measured them in AM05. A frozen 4f shell overstates the lanthanides' contraction. In our r²SCAN tests against measured cells, insulators' volumes were typically 2% too large with Pr or Nd and 1 to 2% too small with Dy to Tm, against 0.5% too large with Y, La or Lu."], "values": {"volume_Å3_per_atom": 14.69, "density_g_per_cm3": 8.43, "band_gap_eV": 4.07, "least_direct_gap_eV": 4.1, "magnetic_order_without_4f_moments": "none"}, "structure": {"cell": {"a": 10.554}, "sites": [["Dy", "8a", 0, 0, 0], ["Dy", "24d", 0.2828, 0, 0.25], ["O", "48e", 0.0988, 0.1408, 0.6295]], "relaxed_in": "AM05", "starting_structure": "a calculated one from the Materials Project", "before_relaxation": {"space_group": "Ia-3", "cell": {"a": 10.665}, "sites": [["Dy", "8a", 0, 0, 0], ["Dy", "24d", 0.2821, 0, 0.25], ["O", "48e", 0.0989, 0.1411, 0.6293]]}}, "notes_on_the_results": {"notes": ["Relaxed Dy₂O₃: space group Ia-3, 40 atoms in the primitive cell, 14.69 Å³ per atom, 8.43 g/cm³", "Neighbours: Dy1 has 6 O at 2.27 Å [DyO₆ octahedron, angles 79 to 101°]. Dy2 has 6 O (2 at 2.24, 2 at 2.25 and 2 at 2.32 Å). O has 4 Dy at 2.24 to 2.32 Å. The shortest Dy–Dy distance is 3.49 Å.", "Elemental O couldn't be calculated in AM05, so there is no formation energy.", "Magnetism: no moments survive from a start with parallel spins. Dy's 4f moment is left out, since its 4f electrons are held in the core.", "Band gap (AM05): 4.07 eV, indirect, from a point near k = (0.5, 0, 0) to Γ. At their nearest, the two edges' k-points lie 0.30 Å⁻¹ apart. The least direct gap is 4.10 eV, at Γ. Here k is in the reciprocal axes of the conventional cell."]}, "run_times": {"this_calculation": ["The learned potential PET-OMat, first guess at the structure, which DFT may not use (40 atoms): 10 s on 4 vCPUs (Intel Xeon).", "VASP, AM05 single point, 2 runs (40 atoms): 90 s (2×2×2 k-mesh, spin-polarised, light settings) and 2.6 min (32 k-points) on 32 vCPUs.", "The learned potential PET-OMat, finite-difference Hessian to precondition DFT's relaxation (40 atoms): 8 s on 4 vCPUs (Intel Xeon).", "VASP, AM05 relaxation (40 atoms, 2×2×2 k-mesh, 3 steps): 2.5 min on 32 vCPUs (Intel Xeon).", "VASP, AM05 single point with band energies (40 atoms, 3×3×3 k-mesh, bands at 38 k-points): 7.9 min on 32 vCPUs (AMD EPYC).", "Together these used 7.7 vCPU-hours."]}}